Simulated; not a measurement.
{"formula": "MnSnF6", "space_group": "R-3", "property": "Bader charges", "method": {"name": "r²SCAN+U (U = 1.7 eV on Mn), with Bader's analysis of the density", "program": "our DFT code", "known_error": "In our tests on over 100 crystals, our DFT code's and VASP's mean charges of an element differed by 0.01 e in the median, and by about 0.3 e at most, in perchlorates, where our DFT code's match a calculation with all the electrons."}, "notes": ["A Bader charge is not an oxidation state: in a salt it's usually smaller, and in an alloy it also counts how the atoms share the space.", "Our own script averages the atoms' charges, and gives any maximum of the density on a bond between two like atoms of a non-metal or metalloid to those atoms.", "The values leave out spin–orbit coupling.", "The remaining notes are on the crystal's structure and ground state.", "In our tests on five chlorides and bromides, the gap in r²SCAN with a U was up to 1.5 eV too narrow. We have tested no fluoride, whose gap may be several eV too narrow.", "r²SCAN+U can choose the wrong magnetic order, or give one to a crystal that really has none."], "structure": {"cell": {"a": 5.292, "c": 14.322}, "sites": [["Mn", "3a", 0, 0, 0], ["Sn", "3b", 0, 0, 0.5], ["F", "18f", 0.0119, 0.3845, 0.2468]], "relaxed_in": "r²SCAN+U (U = 1.7 eV on Mn)", "starting_structure": "a calculated one from the Open Quantum Materials Database"}, "values": {"mean_charges_e": {"Mn": 1.71, "Sn": 2.86, "F": -0.76}, "mean_basin_volumes_Å3": {"Mn": 9.9, "Sn": 9.3, "F": 15.9}}, "ground_state": {"method": "r²SCAN+U", "program": "our DFT code", "energy_above_hull_meV_per_atom": 0, "magnetic_order": "antiferromagnetic"}, "notes_on_the_results": {"notes": ["The remaining notes are on the crystal's structure and ground state.", "The crystal's relaxation began in space group P-1 with 8 atoms in the primitive cell, and ended within 0.03 Å of the higher symmetry of space group R-3."]}, "run_times": {"this_property": ["Our DFT code, r²SCAN+U single point with Bader charges (16 atoms, 200 k-points, spin-polarised): 28 s on 16 vCPUs (AMD EPYC)."]}}